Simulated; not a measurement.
{"material": "amorphous SiO₂/largely crystalline HfO₂ with an oxide layer of 75% V and 25% La", "family": "dipole layers between amorphous silica and largely crystalline hafnia", "design": {"dopant": "La", "codopant": "V", "share": 75}, "added_cations_1e14_per_cm2": {"La": 1.81, "V": 5.44}, "method": "Learned potentials made this structure. NEP89 quenched the two films, and PET-MAD relaxed them, and then, with every mass set to 25 u, melted the middle of the stack at 5000 K, held it at 3200 K for 4.5 ps, cooled it to 1400 K in 9 ps and then to 100 K, and relaxed it. r²SCAN at 500 eV (PAW, Γ point, dipole correction) then relaxed it for up to 12 steps, towards 0.12 eV/Å. Atoms tagged 0 stayed where the potentials put them, and those tagged 2 moved as one body. The undoped stacks' and crystalline oxides' values were calculated beforehand in the DFT code, with the same PAW files. A threshold shift is the vacuum step of a blank, which is the same stack with a layer of HfO₂, less this stack's.", "check_against_measurements": "This method missed its check: for six elements, differences between mean shifts were 0.32 V off, where 0.25 was allowed and predicting no change gives 0.44. That supports a large change's direction, and not its size. The other quantities are unchecked. No measured shift was compared for V.", "limits": "There is no silicon channel, gate metal or fixed charge, and the layer was put at the interface by hand. The potentials have no explicit long-range electrostatics. PET-MAD's energies favour large dipoles more than r²SCAN's do, so it probably exaggerates differences between layers. The slab's free faces can set its gap. The melt's height is fixed by an assumed volume for each oxide, which the added thickness mostly repeats.", "note": "This is one small glass. Its step scatters from glass to glass by 0.6 to 1.2 V, depending on the layer, so only the mean of many is a prediction. A state's shares are as the DFT code divides it among the atoms, and another division would give other shares.", "zero_of_the_shifts": "The blank only adds HfO₂ to HfO₂, which should shift nothing, yet its vacuum step lies 0.26 ± 0.05 V from that of the stack with no layer, for an unknown cause. So the zero of these shifts is unsure by about that much, and those from the blank were mostly more negative than the measured ones.", "threshold_shift_of_all_cells_V": {"mean": -0.343, "standard_error": 0.073, "cells": 127, "mean_from_the_stack_with_no_layer": -0.077}, "r2SCAN": {"vacuum_step_hafnia_less_silica_eV": -0.463, "slab_gap_eV": 2.222, "highest_filled_state_shares": {"Si": 0.0, "O": 0.95, "Hf": 0.04, "V": 0.0, "La": 0.0}, "lowest_empty_state_shares": {"Si": 0.03, "O": 0.26, "Hf": 0.0, "V": 0.71, "La": 0.0}, "threshold_shift_V": -0.909, "largest_force_left_eV_per_angstrom": 0.073, "dopants": {"La": {"effective_coordination_number": 5.33, "oxygen_bond_angstrom": 2.441, "share_of_its_oxygens_on_Si": 0.08, "share_of_its_oxygens_on_Hf": 0.42}, "V": {"effective_coordination_number": 3.79, "oxygen_bond_angstrom": 1.707, "share_of_its_oxygens_on_Si": 0.17, "share_of_its_oxygens_on_Hf": 0.48}}, "Si_O_Si_bridges": 45, "oxygens_on_one_Si": 6, "O_O_bonds": 0}, "structure_from_the_learned_potentials": {"cell_angstrom": [10.5, 10.5, 30.0], "elements": "Si Si Si O Si O Si O O O O Si Si Si Si O O Si O Si Si O O Si O Si O O Si O O Si O Si O Si Si O Si Si Si O O O O O O O O Si O O O O Si O O O O O O O O O O O O O O O O O O Hf Hf O O O O O O O O O Hf O O O O O O O O Hf O O O Hf O Hf O O Hf O Hf Hf Hf O O O Hf O O Hf Hf O O Hf O O Hf Hf O O O Hf Hf O O Hf Hf O Hf O O O O Hf Hf O O Hf O O O O O V O La O O O O O O V V O V O V O O O O O O La V", "tags": "10111100011101110101110110100110100001000111000001010100100100000101011121111211211122212221211122121122112222222211222211212111121121211212122111111111111111111111111111", "positions_angstrom": [[2.86, 6.377, 11.75], [4.583, 10.281, 6.337], [5.784, 6.697, 11.502], [2.229, 2.275, 12.433], [0.012, 9.556, 11.735], [8.254, 4.046, 10.356], [7.96, 3.932, 8.723], [3.571, 0.845, 5.579], [2.392, 4.998, 7.841], [0.773, 4.485, 14.943], [5.783, 6.803, 9.9], [8.303, 2.328, 13.695], [2.43, 1.911, 6.096], [3.153, 1.078, 11.744], [4.613, 3.01, 10.626], [2.95, 0.834, 10.12], [4.439, 0.126, 7.94], [1.872, 3.604, 11.537], [9.932, 1.533, 7.595], [7.241, 4.29, 11.598], [10.1, 1.792, 11.135], [4.439, 6.084, 12.154], [4.771, 2.489, 9.118], [2.29, 9.088, 13.432], [5.795, 3.988, 10.974], [3.667, 1.329, 8.741], [2.903, 6.604, 10.122], [2.744, 3.464, 5.668], [8.448, 7.494, 6.894], [8.909, 9.545, 12.067], [2.6, 7.635, 12.734], [3.612, 7.319, 6.624], [1.856, 5.129, 12.144], [7.721, 10.218, 6.155], [0.664, 5.128, 5.975], [2.115, 6.365, 8.672], [6.062, 6.389, 8.362], [0.47, 3.143, 10.822], [2.249, 4.91, 6.216], [8.604, 1.15, 8.449], [9.87, 1.815, 5.991], [3.166, 3.745, 10.561], [0.328, 8.587, 10.462], [8.671, 7.27, 10.542], [9.361, 3.34, 5.654], [0.924, 1.578, 5.527], [7.606, 2.42, 8.264], [9.434, 7.773, 8.172], [8.337, 8.736, 5.853], [10.023, 7.447, 9.615], [4.711, 6.505, 7.502], [4.626, 1.81, 11.731], [7.852, 10.403, 7.768], [0.568, 0.505, 11.3], [9.651, 4.77, 6.398], [9.295, 4.494, 7.97], [0.588, 6.285, 9.278], [6.132, 10.405, 5.81], [3.072, 6.178, 5.568], [5.05, 0.098, 15.376], [4.128, 8.732, 6.038], [7.008, 7.414, 7.588], [8.808, 6.131, 6.063], [6.715, 4.896, 8.352], [2.352, 7.602, 7.634], [3.105, 10.202, 12.542], [8.712, 0.802, 5.412], [1.978, 4.425, 17.343], [2.51, 1.845, 7.723], [9.056, 1.257, 10.003], [2.224, 5.178, 20.138], [9.387, 1.952, 12.572], [8.687, 1.527, 24.515], [3.599, 6.692, 20.471], [8.619, 6.574, 20.351], [1.914, 10.465, 19.776], [6.034, 10.328, 19.484], [8.657, 3.278, 22.56], [4.798, 3.473, 18.965], [8.612, 0.647, 18.706], [1.002, 8.513, 24.588], [4.46, 8.508, 20.9], [4.746, 6.558, 18.729], [1.685, 2.741, 19.578], [4.811, 5.016, 23.044], [8.69, 8.52, 24.524], [8.654, 10.267, 22.568], [9.917, 4.936, 20.836], [5.931, 3.269, 22.748], [3.441, 1.52, 24.527], [8.66, 6.778, 22.559], [4.316, 1.512, 20.76], [0.687, 6.772, 22.759], [3.408, 3.37, 20.41], [9.691, 1.37, 20.947], [7.324, 5.01, 20.571], [3.442, 8.511, 24.515], [7.401, 6.769, 24.141], [3.846, 6.861, 16.044], [10.067, 5.024, 23.046], [8.851, 2.608, 15.165], [8.373, 5.495, 14.908], [7.395, 3.273, 24.141], [3.408, 6.749, 22.567], [0.692, 4.549, 18.952], [3.87, 10.2, 19.868], [10.067, 8.519, 23.057], [3.401, 10.272, 22.57], [3.402, 3.26, 22.561], [3.44, 5.007, 24.521], [10.068, 1.521, 23.053], [1.0, 1.522, 24.583], [0.998, 5.022, 24.579], [7.398, 10.271, 24.149], [6.225, 5.027, 18.69], [10.352, 6.729, 19.029], [0.679, 3.271, 22.762], [2.152, 10.267, 24.158], [6.252, 8.517, 24.572], [0.68, 10.269, 22.775], [8.417, 3.267, 20.507], [8.903, 2.45, 17.205], [6.246, 5.02, 24.57], [0.695, 9.194, 13.133], [8.688, 5.028, 24.511], [3.328, 0.262, 16.329], [5.914, 1.756, 18.818], [7.186, 9.562, 10.023], [6.091, 4.779, 16.758], [2.15, 6.763, 24.151], [7.894, 10.475, 20.452], [4.11, 1.004, 18.094], [4.81, 1.521, 23.05], [10.425, 8.493, 20.967], [6.248, 1.526, 24.574], [2.536, 2.03, 15.812], [8.047, 8.505, 20.014], [4.818, 8.515, 23.048], [0.346, 1.092, 19.191], [5.926, 10.27, 22.764], [6.994, 1.838, 20.678], [2.151, 3.267, 24.149], [5.933, 6.766, 22.75], [9.82, 3.041, 19.075], [3.563, 4.399, 15.042], [3.809, 9.128, 17.671], [7.012, 5.812, 12.108], [0.66, 8.26, 19.466], [7.4, 3.268, 18.587], [5.792, 5.702, 14.939], [2.572, 9.424, 14.971], [7.486, 3.555, 12.998], [9.687, 4.458, 17.167], [6.208, 8.159, 12.086], [7.144, 1.177, 13.867], [7.75, 6.38, 18.509], [2.219, 3.786, 15.757], [9.841, 5.399, 15.679], [0.059, 9.382, 18.343], [4.599, 7.627, 17.26], [7.721, 9.752, 15.668], [7.694, 8.645, 11.184], [4.641, 5.024, 20.972], [6.161, 7.741, 16.61], [2.298, 7.82, 19.401], [6.854, 1.542, 16.829], [10.126, 6.95, 16.192], [0.119, 1.495, 17.255], [8.463, 8.336, 17.452], [6.702, 0.516, 15.428]]}, "structure_after_r2SCAN": {"cell_angstrom": [10.5, 10.5, 30.0], "elements": "Si Si Si O Si O Si O O O O Si Si Si Si O O Si O Si Si O O Si O Si O O Si O O Si O Si O Si Si O Si Si Si O O O O O O O O Si O O O O Si O O O O O O O O O O O O O O O O O O Hf Hf O O O O O O O O O Hf O O O O O O O O Hf O O O Hf O Hf O O Hf O Hf Hf Hf O O O Hf O O Hf Hf O O Hf O O Hf Hf O O O Hf Hf O O Hf Hf O Hf O O O O Hf Hf O O Hf O O O O O V O La O O O O O O V V O V O V O O O O O O La V", "tags": "10111100011101110101110110100110100001000111000001010100100100000101011121111211211122212221211122121122112222222211222211212111121121211212122111111111111111111111111111", "positions_angstrom": [[2.894, 6.295, 11.683], [4.583, 10.281, 6.337], [5.824, 6.617, 11.515], [2.234, 2.235, 12.41], [0.052, 9.515, 11.698], [8.294, 4.008, 10.346], [7.96, 3.932, 8.723], [3.571, 0.845, 5.579], [2.392, 4.998, 7.841], [1.097, 3.907, 14.636], [5.831, 6.772, 9.914], [8.341, 2.097, 13.564], [2.43, 1.911, 6.096], [3.167, 1.033, 11.75], [4.635, 2.966, 10.639], [2.978, 0.808, 10.118], [4.439, 0.126, 7.94], [1.891, 3.563, 11.513], [9.932, 1.533, 7.595], [7.274, 4.176, 11.588], [10.183, 1.741, 11.039], [4.465, 5.995, 12.11], [4.771, 2.489, 9.118], [2.32, 8.97, 13.365], [5.837, 3.932, 10.938], [3.667, 1.329, 8.741], [2.952, 6.551, 10.067], [2.744, 3.464, 5.668], [8.448, 7.494, 6.894], [8.95, 9.515, 12.012], [2.607, 7.593, 12.562], [3.612, 7.319, 6.624], [1.84, 5.096, 12.082], [7.721, 10.218, 6.155], [0.664, 5.128, 5.975], [2.115, 6.365, 8.672], [6.062, 6.389, 8.362], [0.555, 3.079, 10.699], [2.249, 4.91, 6.216], [8.604, 1.15, 8.449], [9.87, 1.815, 5.991], [3.214, 3.734, 10.586], [0.36, 8.552, 10.422], [8.695, 7.228, 10.545], [9.361, 3.34, 5.654], [0.924, 1.578, 5.527], [7.606, 2.42, 8.264], [9.434, 7.773, 8.172], [8.337, 8.736, 5.853], [10.03, 7.419, 9.606], [4.711, 6.505, 7.502], [4.642, 1.765, 11.736], [7.852, 10.403, 7.768], [0.629, 0.448, 11.235], [9.651, 4.77, 6.398], [9.295, 4.494, 7.97], [0.591, 6.257, 9.266], [6.132, 10.405, 5.81], [3.072, 6.178, 5.568], [5.29, -0.488, 15.115], [4.128, 8.732, 6.038], [7.008, 7.414, 7.588], [8.808, 6.131, 6.063], [6.715, 4.896, 8.352], [2.352, 7.602, 7.634], [3.118, 10.168, 12.564], [8.712, 0.802, 5.412], [2.389, 3.888, 17.011], [2.51, 1.845, 7.723], [9.08, 1.193, 9.978], [2.624, 4.456, 19.833], [9.462, 1.965, 12.439], [9.11, 0.808, 24.171], [3.986, 5.977, 20.143], [9.038, 5.907, 20.001], [2.313, 9.744, 19.424], [6.426, 9.64, 19.177], [9.08, 2.559, 22.217], [5.218, 2.81, 18.658], [8.998, -0.062, 18.366], [1.425, 7.794, 24.245], [4.857, 7.786, 20.567], [5.13, 5.886, 18.404], [2.11, 2.041, 19.177], [5.234, 4.297, 22.701], [9.113, 7.801, 24.181], [9.077, 9.548, 22.225], [10.33, 4.236, 20.487], [6.354, 2.55, 22.405], [3.864, 0.801, 24.183], [9.083, 6.059, 22.215], [4.748, 0.836, 20.463], [1.11, 6.053, 22.416], [3.81, 2.671, 20.072], [10.117, 0.634, 20.599], [7.744, 4.339, 20.233], [3.866, 7.792, 24.171], [7.824, 6.05, 23.797], [4.128, 6.329, 15.791], [10.49, 4.305, 22.702], [9.0, 2.261, 14.988], [8.744, 5.042, 14.707], [7.818, 2.554, 23.797], [3.831, 6.03, 22.223], [1.095, 3.848, 18.64], [4.275, 9.516, 19.617], [10.49, 7.8, 22.714], [3.824, 9.554, 22.226], [3.825, 2.541, 22.217], [3.864, 4.288, 24.177], [10.49, 0.802, 22.709], [1.423, 0.803, 24.239], [1.42, 4.303, 24.235], [7.821, 9.552, 23.805], [6.619, 4.377, 18.374], [10.75, 6.043, 18.685], [1.102, 2.552, 22.419], [2.575, 9.548, 23.814], [6.674, 7.798, 24.229], [1.103, 9.55, 22.431], [8.82, 2.598, 20.184], [9.28, 1.804, 16.932], [6.669, 4.301, 24.226], [0.727, 9.15, 13.097], [9.11, 4.309, 24.168], [3.625, -0.21, 16.161], [6.31, 1.081, 18.547], [7.175, 9.516, 10.036], [6.476, 4.098, 16.454], [2.573, 6.044, 23.808], [8.307, 9.788, 20.142], [4.473, 0.418, 17.877], [5.233, 0.802, 22.707], [10.856, 7.756, 20.618], [6.671, 0.807, 24.23], [2.946, 1.557, 15.513], [8.458, 7.833, 19.694], [5.242, 7.796, 22.704], [0.747, 0.383, 18.839], [6.349, 9.551, 22.42], [7.414, 1.146, 20.372], [2.574, 2.548, 23.806], [6.356, 6.047, 22.406], [10.228, 2.328, 18.769], [3.901, 3.931, 14.654], [4.189, 8.56, 17.443], [7.044, 5.694, 12.127], [1.067, 7.558, 19.097], [7.801, 2.594, 18.283], [6.086, 5.16, 14.725], [2.655, 9.034, 14.91], [7.433, 3.344, 12.958], [10.082, 3.838, 16.923], [6.271, 8.063, 12.114], [7.296, 0.847, 13.646], [8.13, 5.755, 18.175], [2.591, 3.286, 15.417], [10.213, 4.826, 15.452], [0.444, 8.703, 17.998], [4.917, 7.049, 17.015], [7.962, 9.14, 15.22], [7.714, 8.599, 11.186], [5.056, 4.332, 20.626], [6.482, 7.144, 16.354], [2.692, 7.083, 19.027], [7.202, 0.841, 16.555], [10.577, 6.354, 15.978], [0.504, 0.837, 16.895], [8.823, 7.73, 17.099], [6.947, -0.074, 15.116]]}, "run_times": ["melt and quench of 2 cells with the learned potential PET-MAD, 64 runs (170 atoms): 3,049 to 9,246 s each on 4 vCPUs (AMD EPYC).", "r²SCAN relaxation, 128 runs (170 atoms): 120 to 1,245 s each on 16 vCPUs (AMD EPYC, Intel Xeon).", "HSE06 single point, 4 runs (170 atoms): 857 to 1,393 s each on 16 vCPUs (AMD EPYC, Intel Xeon)."]}